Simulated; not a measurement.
{"subject": "Segregation of Y to the coincidence interface of Mo(110) with TiN(001)", "series": ["Guests at the coincidence interface of Mo(110) with TiN(001), in which the guest changes", "Y at the interfaces of Mo (bcc), in which the other material or the faces that meet changes"], "method": "Plane-wave PAW r²SCAN, at a cutoff of 510 eV, with no spin–orbit coupling, zero-point energy or entropy. The periodic cell has 150 sites and one guest for every 0.84 nm² of the interface, 8.2 Å from its images. Its size is fixed, and its second interface, whose atoms are held, is 13.4 Å away across the Mo. The learned potential PET-MAD proposed forms at the interface from 26 starts. r²SCAN relaxed 7 of those forms, mostly the likeliest to be lowest. The perfect crystal, in a cell of 128 sites, was searched likewise. The starts had the guest both on sites and in holes, and an atom that it replaces goes to the perfect crystal. A guest beside a vacancy wasn't tried, and a large one may lie lower there. Nor was it tried on the sites of the TiN or inside that, where it may lie lower. Relaxations ran to 0.015 eV/Å, looser than the program's default, on 5 k-points with a Gaussian smearing of 0.25 eV. Each energy is a single point on 30 k-points, at a smearing of 0.15 eV, with a search for lower electronic states, extrapolated to no smearing. In those the program solves a few k-points and interpolates to the rest, which isn't its default, and the search's trials take a coarser mesh. The other cells' meshes are about as dense. The other methods are such single points on r²SCAN's lowest structures, scaled to their own volume of Mo: PBEsol (480 eV, lengths × 0.9932) and RPBE (480 eV, lengths × 1.008). Neighbours are an element's atoms up to 1.25 times as far as its nearest. A segregation energy is a form's energy less that of the guest's lowest form in the perfect crystal, so a negative one means that the interface binds it. Whether the guest would dissolve or precipitate isn't tested.", "known_errors": "In our tests on 6 cases at interfaces, twice the area moved the lowest segregation energy by 0.04 eV on average (8% of the mean size, and at most 0.11 eV), and the change in the work of separation by 0.07 eV on average (8% of the mean size, and at most 0.18 eV). Harder searches on other potentials found a form over 0.05 eV lower, in the bulk or at the interface, in none of 20 random cases, and on the faces in 4 of 20. None of those tests had a compound wire or SiO2. ", "lab_check": "Too few measurements could be compared to pass or fail our segregation energies at interfaces. Against the only one, a loosely measured enthalpy at Al's interface with Al₂O₃, r²SCAN bound the guest too weakly, by 57% of the measured size.", "clean_interface": {"method": "r²SCAN", "surface_cells_of_wire_and_partner": [12, 10], "angle_between_their_shortest_lattice_vectors_deg": 26.2, "wire_strain_percent": 0, "partner_principal_strains_percent": [-1.9, -4.1], "wire_thickness_A": 13.4, "partner_thickness_A": 8.8, "wire_atoms_in_a_full_layer": 12, "wire_atoms_added_at_the_interface": -2, "wires_outer_layers": [{"atoms": 10, "spacing_from_the_partners_first_layer_A": 2.15}], "pairs_across_the_interface": {"Mo-N": {"shortest_A": 2.19, "within_2.7_A": {"pairs_per_nm2": 11.9, "mean_A": 2.21}}, "Mo-Ti": {"shortest_A": 2.7, "within_3.77_A": {"pairs_per_nm2": 47.5, "mean_A": 2.96}}}, "parted_face": "The faces keep the interface's own arrangement or number of atoms, so they aren't both perfect.", "work_of_adhesion_against_a_perfect_face_J_m2": 2.2, "work_of_parting_one_layer_within_the_wire_J_m2": 5.0, "found_by": "learned potentials' searches over translations and the number of the wire's atoms, with the lowest forms relaxed in r²SCAN. The orientation and termination were chosen, and the interface was kept sharp."}, "in_the_perfect_crystal": [{"form": "in place of Mo", "r²SCAN": {"site_without_the_guest": {"neighbours": "14 Mo at a mean 2.91 Å", "Voronoi_volume_A3": 15.6}, "guest_to_neighbours_A": {"Mo": [2.81, 2.81, 2.81, 2.81, 2.81, 2.81, 2.81, 2.81, 3.18, 3.18, 3.18, 3.18, 3.18, 3.18]}, "guest_Voronoi_volume_A3": 16.9, "largest_move_of_the_host_A": 0.08, "guest_Bader_charge_e": 1.23, "guest_Hirshfeld_moment_muB": 0.0}, "PBEsol": {"guest_Hirshfeld_moment_muB": 0.0}, "RPBE": {"guest_Hirshfeld_moment_muB": 0.0}}], "at_the_interface": [{"form": "in place of Mo, 1.1 Å from the plane", "such_places_per_nm2": 2.37, "r²SCAN": {"site_without_the_guest": {"neighbours": "1 N at a mean 2.23 Å, 7 Mo at a mean 2.92 Å and 4 Ti at a mean 2.98 Å", "Voronoi_volume_A3": 16.9}, "guest_to_neighbours_A": {"N": [2.32], "Mo": [2.67, 2.98, 3.08, 3.1, 3.12, 3.12, 3.16, 3.3], "Ti": [2.96, 2.99, 3.2, 3.26]}, "guest_Voronoi_volume_A3": 19.0, "largest_move_of_the_host_A": 0.21, "guest_Bader_charge_e": 1.4, "guest_Hirshfeld_moment_muB": 0.0, "segregation_energy_eV": -1.69}, "PBEsol": {"guest_Hirshfeld_moment_muB": 0.0}, "RPBE": {"guest_Hirshfeld_moment_muB": 0.0}}, {"form": "in place of Mo, 1.1 Å from the plane", "such_places_per_nm2": 2.37, "r²SCAN": {"site_without_the_guest": {"neighbours": "1 N at a mean 2.19 Å, 7 Mo at a mean 2.89 Å and 4 Ti at a mean 2.94 Å", "Voronoi_volume_A3": 16.6}, "guest_to_neighbours_A": {"N": [2.32], "Mo": [2.75, 2.89, 2.9, 3.04, 3.13, 3.2, 3.35], "Ti": [2.97, 3.05, 3.18, 3.21]}, "guest_Voronoi_volume_A3": 19.6, "largest_move_of_the_host_A": 0.3, "guest_Bader_charge_e": 1.39, "guest_Hirshfeld_moment_muB": 0.0, "segregation_energy_eV": -1.64}}, {"form": "in place of Mo, 1.1 Å from the plane (the roomiest site)", "such_places_per_nm2": 2.37, "r²SCAN": {"site_without_the_guest": {"Voronoi_volume_A3": 17.2}, "guest_to_neighbours_A": {"N": [2.32], "Mo": [2.75, 2.9, 2.91, 3.08, 3.17, 3.17, 3.27], "Ti": [2.96, 3.02, 3.19, 3.2]}, "guest_Voronoi_volume_A3": 19.4, "largest_move_of_the_host_A": 0.23, "guest_Bader_charge_e": 1.39, "guest_Hirshfeld_moment_muB": 0.0, "segregation_energy_eV": -1.61}}, {"form": "in place of Mo, 1.0 Å from the plane", "such_places_per_nm2": 2.37, "r²SCAN": {"site_without_the_guest": {"neighbours": "1 N at a mean 2.22 Å, 7 Mo at a mean 2.87 Å and 4 Ti at a mean 2.95 Å", "Voronoi_volume_A3": 16.0}, "guest_to_neighbours_A": {"N": [2.34], "Mo": [2.61, 3.02, 3.05, 3.1, 3.12, 3.14, 3.16], "Ti": [2.93, 3.02, 3.19, 3.27]}, "guest_Voronoi_volume_A3": 18.9, "largest_move_of_the_host_A": 0.43, "guest_Bader_charge_e": 1.4, "guest_Hirshfeld_moment_muB": 0.0, "segregation_energy_eV": -1.51}}, {"form": "in place of Mo, 3.2 Å from the plane", "such_places_per_nm2": 2.37, "r²SCAN": {"site_without_the_guest": {"neighbours": "12 Mo at a mean 2.88 Å", "Voronoi_volume_A3": 16.6}, "guest_off_that_site_A": 0.47, "guest_to_neighbours_A": {"Mo": [2.76, 2.83, 2.86, 2.88, 2.88, 2.92, 3.15, 3.15, 3.29, 3.3]}, "guest_Voronoi_volume_A3": 20.5, "largest_move_of_the_host_A": 0.64, "guest_Bader_charge_e": 1.4, "guest_Hirshfeld_moment_muB": 0.0, "segregation_energy_eV": -1.47}}, {"form": "in place of Mo, 1.0 Å from the plane", "such_places_per_nm2": 2.37, "r²SCAN": {"site_without_the_guest": {"neighbours": "1 N at a mean 2.20 Å, 6 Mo at a mean 2.77 Å and 4 Ti at a mean 2.95 Å", "Voronoi_volume_A3": 15.9}, "guest_to_neighbours_A": {"N": [2.32], "Mo": [2.63, 2.92, 2.96, 2.97, 3.03, 3.1], "Ti": [2.93, 2.94, 3.23, 3.24]}, "guest_Voronoi_volume_A3": 18.4, "largest_move_of_the_host_A": 0.24, "guest_Bader_charge_e": 1.35, "guest_Hirshfeld_moment_muB": 0.0, "segregation_energy_eV": -1.18}}, {"form": "in place of Mo, 3.3 Å from the plane (the tightest site)", "such_places_per_nm2": 2.37, "r²SCAN": {"site_without_the_guest": {"neighbours": "12 Mo at a mean 2.86 Å", "Voronoi_volume_A3": 15.7}, "guest_to_neighbours_A": {"Mo": [2.62, 2.75, 2.83, 2.86, 2.86, 2.87, 2.89, 2.97, 3.18, 3.19, 3.25, 3.27]}, "guest_Voronoi_volume_A3": 17.6, "largest_move_of_the_host_A": 0.23, "guest_Bader_charge_e": 1.19, "guest_Hirshfeld_moment_muB": 0.0, "segregation_energy_eV": 0.13}}], "lowest_form": {"segregation_energy_eV": {"r²SCAN": -1.69, "PBEsol": -1.64, "RPBE": -1.61}, "agreement": "The methods agree on the sign. In r²SCAN, PBEsol and RPBE the interface binds the guest. They span 0.08 eV, or 5% of the largest."}, "cohesion": {"method": "The cell is parted between its two materials by 13 Å of vacuum, with a dipole correction, and relaxed. The change in the work of separation is the guest's energy on the faces less that in its lowest form at the interface (Rice and Wang's measure), so a positive one strengthens it and a negative one embrittles it. This is ideal brittle parting, with no plasticity, and it matters only as far as the guest gathers there. r²SCAN relaxed 7 of the potential's forms on the faces. Some places that would also draw an added Mo atom out of the perfect crystal aren't counted for an added guest. The two materials stay joined at the cell's second interface.", "lab_check": "This sort missed its lab check, of the sign of a guest's effect on adhesion. With the guest in the lowest form that counted on either face, r²SCAN (in some cases r²SCAN+rVV10) had the right sign in 12 of 13 cases where it lowers a measured adhesion, and in 6 of 11 where it raises one (3 of 11 before we found values on oxides' faces unsound, and stopped counting them). With the guest kept on the wire's face those were 9 of 13 and 9 of 11. Most of the measurements are loose, and a bare face can be far more reactive than a real one.", "doubts": ["Some of these results are doubtful; see the notes after them."], "with_the_guest_on_the_face_of_the_wire": {"form": "in place of Mo, 0.4 Å beyond the outermost plane of the face of Mo", "r²SCAN": {"site_without_the_guest": {"neighbours": "5 Mo at a mean 2.64 Å"}, "guest_off_that_site_A": 0.79, "guest_to_neighbours_A": {"Mo": [3.06, 3.06, 3.13, 3.14, 3.17, 3.27, 3.31, 3.61]}, "largest_move_of_the_host_A": 0.13, "guest_Bader_charge_e": 1.43, "guest_Hirshfeld_moment_muB": 0.0, "change_in_work_function_eV": -0.27, "segregation_energy_eV": -3.38}, "PBEsol": {"guest_Hirshfeld_moment_muB": 0.0}, "RPBE": {"guest_Hirshfeld_moment_muB": 0.0}, "change_in_work_of_separation_eV_per_guest": {"r²SCAN": -1.69, "PBEsol": -1.65, "RPBE": -1.49}, "at_this_coverage": {"r²SCAN": {"J_m2": -0.32, "percent_of_the_clean_work": -10.8}}, "agreement": "The methods agree on the sign. In r²SCAN, PBEsol and RPBE it lowers the work of separation of the interface. They span 0.20 eV, or 12% of the largest."}, "with_the_guest_on_the_face_of_the_other_material": {"form": "added, 2.1 Å beyond the outermost plane of the face of TiN", "r²SCAN": {"guest_to_neighbours_A": {"N": [2.38, 2.38], "Ti": [2.77, 2.77]}, "largest_move_of_the_host_A": 0.17, "guest_Bader_charge_e": 0.77, "guest_Hirshfeld_moment_muB": 0.11, "change_in_work_function_eV": 0.17, "segregation_energy_eV": 0.19}, "PBEsol": {"guest_Hirshfeld_moment_muB": 0.0}, "RPBE": {"guest_Hirshfeld_moment_muB": 0.0}, "change_in_work_of_separation_eV_per_guest": {"r²SCAN": 1.88, "PBEsol": 1.95, "RPBE": 1.94}, "at_this_coverage": {"r²SCAN": {"J_m2": 0.36, "percent_of_the_clean_work": 12.0}}, "agreement": "The methods agree on the sign. In r²SCAN, PBEsol and RPBE it raises the work of this parting, which isn't the easiest. They span 0.07 eV, or 4% of the largest."}, "notes_on_the_results": {"doubts": ["Relaxed again without the guest, the host of the form on the Mo ends in another form, 1.51 eV below the clean parted cell in r²SCAN. The guest's energies there count from that host. If it takes that form only once the guest has gone, they're too high by as much.", "So its faces are metastable, and the value of a guest that disturbs them is unsure by up to about 1.6 eV."]}}, "structure": {"about": "The lowest form at the interface, relaxed in r²SCAN, in Å, from the guest outwards. The interface is normal to z.", "cell": [[8.186, 0.0, 0.0], [1.819, 10.29, 0.0], [0.0, 0.0, 22.202]], "atoms": "Y 0.00 0.00 0.00; N 0.15 0.28 2.30; Mo 0.56 1.15 -2.34; Ti 0.20 -1.77 2.36; Mo -1.28 -1.51 -2.22; Ti -1.90 0.28 2.28; Mo 1.41 -1.56 -2.24; Mo 2.01 2.36 0.08; Mo 2.57 -1.77 0.14; Mo -2.14 -2.28 0.07; Mo -1.84 2.56 0.03; Ti 2.22 0.30 2.28; Ti 0.10 2.37 2.24; Mo -2.24 1.08 -2.17; N -1.85 -1.78 2.28; Mo 0.53 -3.50 0.15; N 2.27 -1.75 2.30; Mo -3.68 0.32 0.08; N -1.93 2.36 2.24; N 2.15 2.36 2.24; Mo 3.20 1.02 -2.09; Mo -0.39 3.63 -2.13; Ti 0.15 0.30 4.39; Mo -0.39 -0.22 -4.42; N 0.26 -3.80 2.33; N -3.92 0.30 2.26; Mo -0.40 -4.10 -2.15; Mo 0.31 4.72 0.07; N 0.20 -1.77 4.44; Ti -1.79 -3.83 2.26; N -1.89 0.30 4.40; Mo -4.02 -1.53 -2.13; Ti -3.87 -1.78 2.28; Mo 2.38 3.68 -2.18; N 2.20 0.30 4.37; N 0.11 2.36 4.37; N 0.07 4.43 2.26; Ti 2.30 -3.82 2.29; Mo 2.38 -0.23 -4.41; Ti -1.85 -1.77 4.42; Mo -1.32 2.37 -4.38; Mo 2.36 -4.05 -2.13; Mo 1.44 2.35 -4.37; Mo 0.55 -2.80 -4.40; Ti 2.26 -1.76 4.40; Mo -3.10 3.70 -2.12; Ti 4.21 2.35 2.16; Ti -1.98 4.41 2.22; Ti -1.94 2.36 4.35; Mo -3.12 -0.21 -4.37; Ti 2.15 2.35 4.34; Ti 2.11 4.44 2.23; Mo -3.04 -4.09 -2.19; Mo -2.20 -2.79 -4.37; Mo -4.16 -3.95 0.12; Mo 3.85 4.34 0.13; Ti 0.25 -3.82 4.43; Ti -3.94 0.30 4.37; N -3.85 -3.85 2.32; N -1.80 -3.82 4.42; Mo 3.27 -2.79 -4.37; N -3.89 -1.76 4.42; Ti 0.07 4.42 4.37; N 2.29 -3.82 4.43; N 4.14 4.40 2.29; N 4.20 2.35 4.33; Mo 4.17 2.36 -4.39; N -1.98 4.41 4.36; N 2.11 4.41 4.39; N 0.14 0.30 6.58; Mo 0.54 4.92 -4.38; Mo 0.55 1.07 -6.59; Ti 0.19 -1.76 6.57; Ti -1.89 0.31 6.57; Mo -1.28 -1.50 -6.59; Ti 2.18 0.30 6.52; Mo 1.46 -1.51 -6.60; Mo -2.20 4.93 -4.39; Ti 0.10 2.36 6.55; Ti -3.85 -3.83 4.42; Mo -2.21 1.07 -6.60; N -1.85 -1.76 6.59; N 2.24 -1.76 6.56; N -1.94 2.35 6.51; N 2.15 2.35 6.51; Mo 3.26 4.92 -4.37; Mo 3.27 1.07 -6.60; Ti 4.15 4.40 4.38; Mo -0.38 3.64 -6.58; N -3.94 0.30 6.52; N 0.24 -3.82 6.60; Mo -0.37 -4.08 -6.59; Ti -1.80 -3.83 6.58; Ti -3.89 -1.76 6.60; Mo -4.01 -1.50 -6.60; N 0.06 4.41 6.55; Mo 2.38 3.65 -6.61; Ti 2.28 -3.83 6.60; Ti 4.19 2.36 6.51; Mo 2.37 -4.07 -6.60; Ti -1.98 4.40 6.52; Mo -3.11 3.65 -6.60; Ti 2.09 4.40 6.58; Mo -3.11 -4.08 -6.60; N -3.85 -3.82 6.56; Mo -0.37 -0.19 -8.78; Ti 0.11 0.25 8.78; N 2.19 0.30 8.57; N 4.15 4.41 6.52; N 0.19 -1.75 8.77; N -1.92 0.35 8.73; N 0.10 2.35 8.69; Ti -1.90 -1.79 8.74; Ti 2.26 -1.74 8.68; Mo 2.40 -0.22 -8.85; Mo -1.28 2.31 -8.79; Ti -1.91 2.41 8.69; Ti 2.11 2.30 8.69; Mo 1.46 2.39 -8.79; Mo 0.58 -2.80 -8.80; Mo -3.09 -0.25 -8.84; Mo -2.21 -2.78 -8.80; Ti -3.94 0.35 8.64; Ti 0.28 -3.79 8.74; N -1.82 -3.83 8.77; N -3.91 -1.73 8.77; N 4.19 2.35 8.51; N 2.29 -3.85 8.77; Mo 3.27 -2.79 -8.85; N -2.00 4.41 8.57; Ti 0.09 4.46 8.78; N 2.12 4.36 8.73; Mo 0.55 4.90 -8.78; Mo 4.19 2.35 -8.88; Ti -3.88 -3.84 8.68; Mo -2.21 4.93 -8.85; Ti 4.14 4.36 8.64; Mo 3.27 4.95 -8.83; Mo 0.61 1.14 -10.92; Mo -1.20 -1.49 -10.87; Mo 1.39 -1.50 -10.94; Mo -2.20 0.95 11.08; Mo 3.26 1.07 -10.96; Mo -0.41 3.57 -10.92; Mo -0.42 -4.09 -10.87; Mo -3.99 -1.57 10.97; Mo 2.37 -4.02 10.97; Mo 2.40 3.75 11.08; Mo -3.06 3.63 -10.96; Mo -3.01 -4.09 -10.94"}, "run_times": ["relaxations with the learned potential PET-MAD, which propose the guest's sites, 3 runs (128 to 150 atoms): 59 to 529 s each on 16 vCPUs (AMD EPYC, Intel Xeon).", "r²SCAN relaxation, 14 runs (128 to 150 atoms): 151 to 1,556 s each on 8 vCPUs (AMD EPYC, AMD EPYC 9755, Intel Xeon).", "r²SCAN single point, with a search for lower electronic states, in the DFT code, 2 runs (128 to 150 atoms): 35 to 75 s each on one H200.", "r²SCAN single point, with a search for lower electronic states, in the DFT code, 9 runs (128 to 150 atoms): 494 to 1,276 s each on 16 vCPUs (AMD EPYC, AMD EPYC 9755, Intel Xeon).", "PBEsol stresses of the perfect crystal, for its lattice, in the DFT code (1 atoms): 5 s on 16 vCPUs (AMD EPYC).", "PBEsol single point, with a search for lower electronic states, in the DFT code, 2 runs (128 atoms): 269 to 369 s each on 16 vCPUs (AMD EPYC, Intel Xeon 6975P-C).", "RPBE stresses of the perfect crystal, for its lattice, in the DFT code (1 atoms): 4 s on 16 vCPUs (AMD EPYC).", "RPBE single point, with a search for lower electronic states, in the DFT code, 2 runs (128 atoms): 164 to 227 s each on 16 vCPUs (AMD EPYC).", "PBEsol single point, with a search for lower electronic states, in the DFT code, 6 runs (150 to 151 atoms): 28 to 47 s each on one H100.", "PBEsol single point, with a search for lower electronic states, in the DFT code, 2 runs (150 atoms): 24 to 35 s each on one H200.", "RPBE single point, with a search for lower electronic states, in the DFT code, 6 runs (150 to 151 atoms): 29 to 56 s each on one H100.", "RPBE single point, with a search for lower electronic states, in the DFT code, 2 runs (150 atoms): 24 to 41 s each on one H200.", "r²SCAN relaxation (150 atoms): 21 s on one H200.", "r²SCAN relaxation, 10 runs (150 to 151 atoms): 19 to 30 s each on one H100.", "r²SCAN relaxation (151 atoms): 712 s on 16 vCPUs (Intel Xeon).", "r²SCAN single point, with a search for lower electronic states, in the DFT code, 7 runs (150 to 151 atoms): 72 to 201 s each on one H100."]}